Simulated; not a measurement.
{"formula": "TaNb2B4", "space_group": "Immm", "property": "relaxed structure and formation energy", "method": {"name": "r²SCAN", "program": "dft", "known_error": "On alloys and other crystals with few anions or none in our tests, it missed measured formation enthalpies by 0.05 eV per atom and volumes by 1.5% on average. Its competing phases and elements may have used one too. Put on one zero, their energies agreed within 0.13 meV per atom in nine of ten, but about one magnetic run in fifty ended in another state."}, "notes": ["A learned potential took the relaxation's first steps, and DFT finished it. No distortion of lower symmetry was looked for, except any that an order of spins or orbitals brings, so the crystal may be unstable against one.", "The values with spin–orbit coupling rest on a further run, with no atom moved. All the others leave it out.", "The hull is built from a list of measured and predicted phases of these elements, in the same method. Most of those were relaxed by a learned potential and then loosely by DFT, which in a few left the potential's cell as it was.", "In our tests the cohesive energies of 22 transition metals missed by 0.4 eV per atom on average, and a compound carries its elements' errors in proportion.", "The states at the Fermi level are averaged over about 0.1 eV.", "A label such as B1 counts that element's sites, in the structure's order.", "The formation energy is relative to bcc Ta, bcc Nb and α-rhombohedral B.", "Our list of phases has no other structure of this formula, so none was compared."], "structure": {"cell": {"a": 3.141, "b": 3.292, "c": 14.081}, "sites": [["Ta", "2a", 0, 0, 0], ["Nb", "4j", 0.5, 0, 0.1849], ["B", "4i", 0, 0, 0.436], ["B", "4j", 0.5, 0, 0.3683]], "relaxed_in": "r²SCAN", "before_relaxation": {"source": "a calculated one from the Open Quantum Materials Database", "space_group": "Immm", "cell": {"a": 3.147, "b": 3.308, "c": 14.128}, "sites": [["Ta", "2a", 0, 0, 0], ["Nb", "4j", 0.5, 0, 0.185], ["B", "4i", 0, 0, 0.4359], ["B", "4j", 0.5, 0, 0.368]]}}, "values": {"formation_energy_eV_per_atom": -0.825, "energy_above_hull_meV_per_atom": 15, "cohesive_energy_eV_per_atom": 7.34, "band_gap_eV": 0.0, "states_at_fermi_level_per_eV_per_atom": 0.27, "unenhanced_sommerfeld_coefficient_mJ_per_K2_per_mol_of_atoms": 0.63, "density_g_per_cm3": 9.35, "volume_Å3_per_atom": 10.4, "magnetic_order": "none", "formation_energy_with_spin_orbit_eV_per_atom": -0.823, "band_gap_with_spin_orbit_eV": 0.0, "states_at_fermi_level_with_spin_orbit_per_eV_per_atom": 0.27, "dimensions_of_bonding": 3, "is_polar": false, "nearest_neighbours_Å": {"B–B": 1.8, "Nb–B": 2.37, "Ta–B": 2.45}, "neighbours": {"Ta": "12 B (8 at 2.45 and 4 at 2.48 Å), 4 Nb at 3.04 Å and 4 Ta (2 at 3.14 and 2 at 3.29 Å)", "Nb": "7 B (2 at 2.37, 4 at 2.40 and 1 at 2.58 Å), 8 Nb (4 at 2.92, 2 at 3.14 and 2 at 3.29 Å) and 2 Ta at 3.04 Å", "B1": "3 B (1 at 1.80 and 2 at 1.84 Å), 2 Nb at 2.37 Å and 4 Ta at 2.45 Å", "B2": "2 B at 1.84 Å (117° apart), 5 Nb (4 at 2.40 and 1 at 2.58 Å) and 2 Ta at 2.48 Å"}, "lowest_mixture_of_other_formulas": [{"formula": "Nb3B4", "space_group": "Immm", "share_of_atoms": 0.5, "formation_energy_eV_per_atom": -0.837, "structure_is_from": "the Materials Project"}, {"formula": "Ta2NbB4", "space_group": "Immm", "share_of_atoms": 0.5, "formation_energy_eV_per_atom": -0.844, "structure_is_from": "OQMD"}], "energy_above_that_mixture_meV_per_atom": 15}, "notes_on_the_results": {"notes": ["The relaxed crystal is itself among the listed phases, one from OQMD.", "No lower state came from starting with parallel spins."]}, "run_times": {"relaxation_and_ground_state": ["The learned potential PET-MAD, first guess at the structure, which DFT may not use (7 atoms): 10 s on 4 vCPUs (Intel Xeon).", "r²SCAN single point, 5 runs (7 atoms): from 5 s (480 k-points, light settings) to 16 s (1,296 k-points) on 4 vCPUs, summing to 40 s.", "r²SCAN relaxation, 2 runs (7 atoms): 7 s (512 k-points, 6 steps) and 43 s (1,296 k-points, 5 steps) on 4 vCPUs (Intel Xeon).", "r²SCAN single point with band energies (7 atoms, 640 k-points, bands at 512 k-points): 14 s on 4 vCPUs (AMD EPYC 9R45).", "r²SCAN single point with density of states (7 atoms, 243 k-points, 1,944-point k-mesh for the density of states): 7 s on 4 vCPUs (AMD EPYC 9R45).", "r²SCAN+SOC single point with density of states (7 atoms, 243 k-points, 1,944-point k-mesh for the density of states): 27 s on 4 vCPUs (Intel Xeon 6975P-C).", "Together these used 9.9 vCPU-minutes."]}}